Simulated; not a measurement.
{"formula": "BaNd2CuO5", "space_group": "P4/mbm", "property": "the electronic and static permittivities, Born charges and optical vibrations at Γ", "method": {"name": "the dielectric response, starting from the crystal as relaxed in r²SCAN+rVV10", "program": "our DFT code", "run_in": "r²SCAN+rVV10, with HSE06's ε∞", "as_run": ["Our DFT code calculated the vibrations at Γ and the Born charges in r²SCAN+rVV10, from the forces and the Berry phases with atoms moved, for the relaxed crystal, in its magnetic order. Perturbation theory here doesn't take that functional with spin, so the electronic permittivity is HSE06's, on the same structure. In our tests HSE06's electronic permittivity was 5% below the measured one in MnO, and 7 to 25% below PBEsol+U's in four oxides."], "by_quantity": ["birefringence: HSE06, on the structure from r²SCAN+rVV10, of the electrons alone, at long wavelengths; in size", "electronic permittivity: HSE06, on the structure from r²SCAN+rVV10", "refractive index: HSE06, on the structure from r²SCAN+rVV10, of the electrons alone, at long wavelengths"], "in_general": "Perturbation theory gives the electronic permittivity and, except in most magnets, the Born charges. Where it can't take the ground state's functional, another stands in. Harmonic vibrations give the ions' part. Against measurements, r²SCAN's electronic permittivity was typically 5% off (HSE06's 2%), at worst 31% high or 66% low, and the top frequency 3%. Across 120 crystals, r²SCAN's static permittivity was typically 4% off below 20, and 21% above. Our DFT code gives the electrons' response and force constants. A repeat uses VASP. Our own scripts take slopes where runs give only forces or Berry phases, impose symmetry and sum rules, find the modes, and apply Gonze and Lee's formulas.", "caveats": ["Our PAW files hold the 4f electrons of Nd in the core, as those of a trivalent ion, so its 4f moments and levels are left out unless a method treats that shell by name."]}, "notes": ["Our DFT code calculated the vibrations at Γ and the Born charges in r²SCAN+rVV10, from the forces and the Berry phases with atoms moved, for the relaxed crystal, in its magnetic order. Perturbation theory here doesn't take that functional with spin, so the electronic permittivity is HSE06's, on the same structure. In our tests HSE06's electronic permittivity was 5% below the measured one in MnO, and 7 to 25% below PBEsol+U's in four oxides."], "values": {"electronic_permittivity": "4.45 (in HSE06, on the structure from r²SCAN+rVV10)", "static_permittivity": 19.2, "refractive_index": "2.109 (in HSE06, on the structure from r²SCAN+rVV10)", "birefringence": "0.023 (in HSE06, on the structure from r²SCAN+rVV10)", "lowest_optical_vibration_at_Γ_in_cm⁻¹": "90 (in r²SCAN+rVV10)", "highest_vibration_at_Γ_without_the_longitudinal_shift_in_cm⁻¹": "658 (in r²SCAN+rVV10)", "highest_vibration_at_Γ_with_the_longitudinal_shift_in_cm⁻¹": 662}, "structure": {"cell": {"a": 6.694, "c": 5.803}, "sites": [["Ba", "2a", 0, 0, 0], ["Nd", "4h", 0.1719, 0.6719, 0.5], ["Cu", "2d", 0, 0.5, 0], ["O", "2b", 0, 0, 0.5], ["O", "8k", 0.3608, 0.8608, 0.2409]], "relaxed_in": "r²SCAN+rVV10", "starting_structure": "a measured one from the Crystallography Open Database"}, "notes_on_the_results": {"notes": ["Electronic permittivity ε∞, with the ions held: 4.41 in the plane of a and b and 4.51 along c, with a mean of 4.45. Well below the gap and above the vibrations, the mean gives a refractive index of 2.109, and the birefringence is 0.023, with the higher index for a field along c.", "Born charges in e, as means over directions: Ba +2.78, Nd +4.07 (principal values +3.75, +3.82 and +4.64), Cu +1.49 (principal values +0.21, +1.76 and +2.49), O1 −2.68 (principal values −2.97, −2.97 and −2.08), O2 −2.43 (principal values −3.09, −2.13 and −2.08).", "Static permittivity, with the ions free and the cell held: 19.3 in the plane of a and b and 19.0 along c, with a mean of 19.2. Of the 14.7 that the ions add to the mean, 3.09 comes from the vibration at 253 cm⁻¹ (kinetic energy 73% O and 24% Cu), 2.60 from that at 153 cm⁻¹ (68% Cu and 16% O) and 2.31 from that at 109 cm⁻¹ (72% Ba and 12% O). The lowest vibration that adds 0.1 or more is at 97 cm⁻¹ (71% Ba and 26% Nd), and adds 0.60. The polar vibrations' mean frequency, weighted by what each adds and taken over inverse squares, is 169 cm⁻¹.", "Optical vibrations at Γ, without the longitudinal shift, run from 90 to 658 cm⁻¹, and number 51. The lowest one's kinetic energy is 92% Ba, and the highest one's 99% O. With the field that a long polar wave brings, the highest frequency in any direction is 662 cm⁻¹, and that vibration's kinetic energy is 87% O.", "For comparison, the crystal was relaxed again and calculated wholly in PBEsol, with a U of 7 eV on Cu, without dispersion forces. Its volume there is 0.7% smaller. That gives a mean electronic permittivity of 5.39 and a static one of 23.0, with the lowest vibration at 84 cm⁻¹."]}, "run_times": {"this_calculation": ["Our DFT code, r²SCAN+rVV10 finite-difference Γ-point phonons with their ground state (18 atoms, 54 k-points, spin-polarised): 6.5 min on 16 vCPUs (AMD EPYC).", "Our DFT code, r²SCAN+rVV10 single point with Berry-phase polarisation, 14 runs (18 atoms, 5×5×5 k-mesh, spin-polarised): 41 s to 2.5 min each on 16 vCPUs, summing to 19 min.", "Our DFT code, HSE06 single point (18 atoms, 3×3×3 k-mesh, spin-polarised): 63 s on 16 vCPUs (AMD EPYC).", "Our DFT code, HSE06 DFPT permittivity and Born charges with their ground state (18 atoms, 3×3×3 k-mesh, 6×6×6 k-mesh for the field's response in a reduced basis, 2×2×2 k-mesh for the exact exchange in that response, spin-polarised): 68 min on 32 vCPUs (Intel Xeon).", "Our DFT code, PBEsol+U single point, 5 runs (18 atoms, spin-polarised): from 5 s (24 k-points, light settings) to 19 s (144 k-points) on 4 vCPUs (AMD EPYC), summing to 46 s.", "Our DFT code, PBEsol+U search for the lowest filling of the orbitals, 2 runs (18 atoms, 3×3×3 k-mesh, spin-polarised, light settings): 5 s each on 4 vCPUs (AMD EPYC).", "Our DFT code, PBEsol+U relaxation (18 atoms, 36 k-points, spin-polarised, 7 steps): 46 s on 4 vCPUs (AMD EPYC).", "Our DFT code, PBEsol+U single point with band energies, 3 runs (18 atoms, 144 k-points, spin-polarised): from 10 s (bands at 22 k-points) to 27 s (bands at 40 k-points) on 16 vCPUs, summing to 49 s.", "Our DFT code, PBEsol+U DFPT Γ-point phonons, permittivity and Born charges with their ground state (18 atoms, 54 k-points, 360-point k-mesh for the field's response in a reduced basis, spin-polarised): 5.7 min on 16 vCPUs (AMD EPYC).", "Together these used 45 vCPU-hours."]}}